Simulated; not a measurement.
{"step": "N2O* → N2* + O*", "face": "W(110)", "about": "Part of a network of reactions for the thermal atomic layer deposition of W on itself. The slab was cut from the crystal at rev-vdW-DF2's lattice (a = 3.172 Å), and is 6.7 Å thick, with its lowest 50% of atoms held. In rev-vdW-DF2's tests of this slab with Cl, CO and an adatom, a finer k-mesh than the energies' moved an energy of adsorption by up to 0.04 eV (2.1%), a wider cell (where the site was the same) by 0.010 eV (0.5%), and more held layers by 0.02 eV (0.8%), where the percentages are of those energies' mean size.", "method": "Plane-wave PAW DFT in our DFT code. rev-vdW-DF2 made the structures and vibrations, from starts that learned potentials proposed, and r²SCAN+rVV10, optB88-vdW and RPBE are single points on those structures. optB88-vdW is close kin to rev-vdW-DF2, so their agreement shows little, and RPBE has no dispersion, so it binds large fragments too weakly. A star marks what is adsorbed. Each fragment is alone in its cell on a clean face, where a film that grows is crowded and rough. Energies are electronic, with no zero-point energy unless they say so. The slab is W64, with its lowest 32 atoms held, in a cell of 1.14 nm² by 22.5 Å, with a dipole correction. Its k-mesh is 3×3 for structures and 3×3 for energies, which are extrapolated from a Gaussian smearing of 0.2 eV. Each energy had a search for lower electronic states. rev-vdW-DF2's also tested for a magnet, and the other methods have spin only where it found one. Wavenumbers are with the slab held still, so by the reduced mass the stretch of a bond to one of its atoms is too low, by up to about half where that atom is much the lighter. Reactants and products are each at their lowest found, and apart, from runs that aren't among those timed here. For a metal complex that any cycle doses, a whole silane, H2, O2, O3 and N2O, that is only among the forms in which it lands from the gas. Free molecules and solids were relaxed in rev-vdW-DF2 too, in cells and meshes of their own, and each method has one cutoff for them and the slab. Atoms count as bonded within 1.22 times the sum of their covalent radii plus 0.1 Å, and hollows of different stacking aren't told apart.", "search": "The learned potential PET-MAD began 18 scans and 40 guesses with the bonds half made, and refined the lowest, which it also tried at 24 other places. Another learned potential climbed from 32 copies of the lowest tops. DFT tried 1 of the lowest paths, and a lower one may exist. Moves between sites and conformers are taken to be faster than the step. One calculator jumped between all these structures, which is the likely cause of any warning on its trajectory's energy.", "known_errors": ["Against 15 barriers of small molecules on Ru, Rh, Ir and NiAl, derived from measurements (three are those of functionals that match molecular beams, one of them RPBE), the mean absolute error was 0.41 eV (46% of the mean size) in rev-vdW-DF2, 0.50 (55%) in r²SCAN+rVV10, 0.35 (39%) in optB88-vdW and 0.16 (18%) in RPBE. On average rev-vdW-DF2 put the 7 from the gas 0.56 eV (77%) too low, the 5 splittings on the surface 0.29 eV (31%) too low and the 3 recombinations 0.28 eV (22%) too high. In rev-vdW-DF2, 29 differences between them of over 0.2 eV (0.87 on average) were 58% off, and 86% had the right sign. So rev-vdW-DF2 missed our pass mark (0.2 eV and 25%, with differences under 50% off and 85% right in sign). RPBE met it. Trends between faces are barely tested. No measured case had a halogen, a precursor or a large ligand, or was on Mo or a silicide.", "A random 162 steps were searched again on PET-MAD alone, about three times as hard and from another seed. In rev-vdW-DF2 its top was over 0.1 eV lower (about 14% of a typical barrier) in 24, and that much higher in 11. Only 10 of the lower ones were converged saddles that lead to the products, and those were at most 0.5 eV lower.", "As a test of the program alone, VASP made r²SCAN+rVV10 single points on the same structures for 1099 steps of smaller fragments without spin. Its barriers differed from our DFT code's by a mean 0.004 eV (0.6% of their mean size), and by at most 0.03."], "outcome": "On the lowest proposed path DFT found no saddle, and its start relaxed straight to the products. The top is no stationary point: DFT relaxed it with its reacting coordinates held where PET-MAD's path was highest, and with springs on any other bond within the adsorbate that was about to part.", "reaction_energy_eV": {"rev-vdW-DF2": -5.56, "r²SCAN+rVV10": -6.16, "optB88-vdW": -5.51, "RPBE": -4.82, "range": "1.34 eV, 24% of their mean size (0.65 eV without RPBE)", "signs": "agree"}, "in_rev-vdW-DF2": {"apart": {"N2O*": "N to 1 W", "N2*": "N to 3 W (×2)", "O*": "O to 3 W"}, "along_the_path": {"top": {"eV_against_the_top_on_the_structures_mesh": 0.0, "parting_N2–O3_Å": 1.57, "bonded": "N to 3 W; N to 1 W; O to 2 W"}, "after": {"eV_against_the_top_on_the_structures_mesh": -2.19, "parting_N2–O3_Å": 3.05, "bonded": "N to 3 W; N to 1 W; O to 3 W"}}, "at_the_top": {"bonds_to_the_slab_Å": {"N1–W(s)": [2.02, 2.1, 2.28], "N2–W(s)": [2.23], "O3–W(s)": [1.99, 2.37]}, "own_bonds_Å": {"N1–N2": 1.32, "N2–O3": 1.57}, "bader_charge_e": -1.74, "bader_charges_e": {"N1": -0.85, "N2": -0.13, "O3": -0.76}, "work_function_eV": {"clean": 5.02, "with_it": 5.25}, "d_band_centre_of_the_bonded_atoms_when_clean_eV": 0.0, "largest_move_of_a_slab_atom_Å": 0.16, "wavenumbers_cm-1": "146 220 246 307 363 436 524 688 1106", "structure_Å": "N1 0.00 0.00 1.33; N2 -0.43 1.04 2.01; O3 -1.98 0.92 1.76; W(s) -1.55 -0.71 0.09; W(s) 1.34 -0.77 0.03; W(s) 0.32 1.88 0.08; W(s) -2.51 1.94 0.13"}}, "notes": ["In rev-vdW-DF2, r²SCAN+rVV10, optB88-vdW, RPBE the top lies below the reactants or the products, so the barrier is at least the rise to the higher of those."], "run_times": ["a search for a fragment's poses with the learned potential PET-MAD (67 atoms): 646 s on 16 vCPUs (Intel Xeon).", "a search for a step's saddles with the learned potential PET-MAD (67 atoms): 599 s on 16 vCPUs (Intel Xeon).", "rev-vdW-DF2 search for a saddle and its ends in our DFT code, with the learned potential PET-MAD choosing the steps, 2 runs (67 atoms): 195 to 3,040 s each on 16 vCPUs (AMD EPYC, Intel Xeon).", "rev-vdW-DF2 relaxation of a slab in our DFT code (64 atoms): 78 s on 16 vCPUs (Intel Xeon).", "rev-vdW-DF2 single point on a slab in our DFT code, with a search for lower electronic states, 3 runs (64 to 67 atoms): 35 to 528 s each on 16 vCPUs (AMD EPYC, Intel Xeon).", "r²SCAN+rVV10 single point on a slab in our DFT code, with a search for lower electronic states, 2 runs (64 to 67 atoms): 196 to 421 s each on 16 vCPUs (Intel Xeon).", "optB88-vdW single point on a slab in our DFT code, with a search for lower electronic states, 2 runs (64 to 67 atoms): 47 to 75 s each on 16 vCPUs (AMD EPYC).", "RPBE single point on a slab in our DFT code, with a search for lower electronic states, 2 runs (64 to 67 atoms): 36 to 55 s each on 16 vCPUs (AMD EPYC, Intel Xeon).", "searches for saddles and their ends with a learned potential, and not DFT (67 atoms): 25 s on one shared H100.", "rev-vdW-DF2 force constants of an adsorbate by finite differences in our DFT code (67 atoms): 774 s on 16 vCPUs (Intel Xeon)."]}